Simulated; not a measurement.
{"formula": "BaAg2Ge2", "space_group": "I4/mmm", "property": "shifts of the vibrations at Γ with pressure", "method": {"name": "harmonic modes at Γ, from force constants by perturbation theory in r²SCAN, in cells with 2% less and more volume, with the shape and atoms relaxed", "program": "The DFT code, with our own scripts for the modes and their slopes", "known_error": "In our only test on a metal, Sb, the slope was nearly twice the measured one, while in 14 insulators without moments, half of 62 measured slopes, all under 10 cm⁻¹ per GPa, were met within 0.4."}, "notes": ["A Grüneisen parameter is −d ln ν/d ln V, and a slope is that times the frequency over the bulk modulus, both at zero pressure and 0 K.", "Under 50 cm⁻¹ neither a Grüneisen parameter nor a slope counts as a value, since a small error in the forces can change them much.", "In our tests, two codes' Grüneisen parameters differed by up to 0.15 for lines above 170 cm⁻¹, and mostly by up to 0.4 for those from 90 to 150, and none under 90 was compared. For a line near 90 cm⁻¹ that pressure softens fast, they were −5.9 and −4.4.", "In our tests on 20 non-magnetic metals in r²SCAN, 1.5 times the k-points along each axis changed the highest line's Grüneisen parameter by 3% or less in 18, and by 10 and 14% in the other two.", "The k-points can move a metal's low modes far: in our tests a denser mesh raised one by half in one metal, and made a large imaginary one real in another."], "caution": "Some of these results are doubtful; see the notes after them.", "values": {"highest_mode_slope_cm-1_per_GPa": 6.2, "highest_mode_gruneisen_parameter": 2.0, "least_gruneisen_parameter_of_modes_from_50_cm-1": 1.9, "modes": [{"frequency_cm-1": 49, "symmetry": "Eg", "allowed_in": "Raman", "gruneisen_parameter": null, "slope_cm-1_per_GPa": null, "kinetic_energy_and_motion": "Ag 78%, Ge 22%"}, {"frequency_cm-1": 87, "symmetry": "B1g", "allowed_in": "Raman", "gruneisen_parameter": 2.2, "slope_cm-1_per_GPa": 3.0, "kinetic_energy_and_motion": "Ag 100%"}, {"frequency_cm-1": 99, "symmetry": "Eu", "allowed_in": "infrared", "gruneisen_parameter": 2.0, "slope_cm-1_per_GPa": 3.1, "kinetic_energy_and_motion": "Ba 58%, Ag 42%"}, {"frequency_cm-1": 106, "symmetry": "A2u", "allowed_in": "infrared", "gruneisen_parameter": 1.9, "slope_cm-1_per_GPa": 3.1, "kinetic_energy_and_motion": "Ba 65%, Ge 31%"}, {"frequency_cm-1": 132, "symmetry": "A2u", "allowed_in": "infrared", "gruneisen_parameter": 2.0, "slope_cm-1_per_GPa": 4.2, "kinetic_energy_and_motion": "Ag 53%, Ge 40%"}, {"frequency_cm-1": 140, "symmetry": "Eu", "allowed_in": "infrared", "gruneisen_parameter": 2.2, "slope_cm-1_per_GPa": 4.8, "kinetic_energy_and_motion": "Ge 71%, Ag 15%"}, {"frequency_cm-1": 159, "symmetry": "Eg", "allowed_in": "Raman", "gruneisen_parameter": 1.9, "slope_cm-1_per_GPa": 4.6, "kinetic_energy_and_motion": "Ge 78%, Ag 22%"}, {"frequency_cm-1": 198, "symmetry": "A1g", "allowed_in": "Raman", "gruneisen_parameter": 2.0, "slope_cm-1_per_GPa": 6.2, "kinetic_energy_and_motion": "Ge 100%; stretches Ge–Ge"}], "bulk_modulus_GPa": 64, "percent_change_of_axes_for_1_percent_of_volume": {"a": 0.37, "c": 0.27}}, "structure": {"cell": {"a": 4.63, "c": 10.726}, "sites": [["Ba", "2a", 0, 0, 0], ["Ag", "4d", 0, 0.5, 0.25], ["Ge", "4e", 0, 0, 0.3831]], "relaxed_in": "r²SCAN", "starting_structure": "a measured one from the Crystallography Open Database"}, "ground_state": {"method": "r²SCAN", "program": "dft", "energy_above_hull_meV_per_atom": 17, "magnetic_order": "none"}, "notes_on_the_results": {"notes": ["If it's really a metal, free electrons largely hide the infrared lines.", "A separate calculation of its harmonic spectrum, by frozen waves, found no imaginary mode at its own wavevectors."]}, "run_times": {"this_property": ["r²SCAN relaxation in a fixed cell, 5 runs (5 atoms, 864 k-points): from 7 s (1 step) to 10 s (3 steps) on 16 vCPUs (AMD EPYC), summing to 41 s.", "r²SCAN DFPT Γ-point phonons with their ground state, 3 runs (5 atoms, 864 k-points): 2.2 to 2.7 min each on 16 vCPUs (AMD EPYC), summing to 7.4 min.", "Together these used 2.1 vCPU-hours."]}}